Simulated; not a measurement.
{"formula": "RbK2CoO4", "space_group": "I-42m", "property": "refractive index and optical absorption", "method": {"name": "r²SCAN+U by independent particles, moved to HSE06's gap, without excitons, local fields, phonons or spin–orbit coupling", "program": "dft", "known_error": "We have no test on magnets, and in our tests on 54 other crystals with direct gaps over 1.2 eV, it missed the refractive index measured below the gap by 3% on average."}, "notes": ["In a magnet one shift for all transitions is crude, and those within an ion's own shell, which colour many such crystals, are missing.", "The onsets share the error of HSE06's gap. In our tests on 44 magnetic insulators of 3d metals, HSE06 missed the measured gap, mostly an edge of absorption, by 0.7 eV on average, and was usually too wide.", "The remaining notes are on the crystal's structure and ground state.", "In our tests on oxides, the gap in r²SCAN with a U missed measured ones by 0.5 eV on average, and was about as often too wide as too narrow.", "r²SCAN+U can choose the wrong magnetic order, or give one to a crystal that really has none."], "structure": {"cell": {"a": 6.367, "c": 7.318}, "sites": [["Rb", "2a", 0, 0, 0], ["K", "4d", 0, 0.5, 0.25], ["Co", "2b", 0, 0, 0.5], ["O", "8i", 0.1725, 0.1725, 0.3949]], "relaxed_in": "r²SCAN+U (U = 2.3 eV on Co)", "starting_structure": "a calculated one from the Alexandria database"}, "values": {"refractive_index_at_long_wavelengths": 1.91, "electronic_permittivity": 3.64, "refractive_index_at_589_nm": 2.14, "refractive_index_at_589_nm_by_polarisation": {"across c": 2.26, "along c": 1.87}, "birefringence_at_long_wavelengths": 0.241, "birefringence_at_589_nm": 0.395, "abbe_number": null, "onset_of_direct_absorption_at_1_per_μm_eV": 2.4, "onset_above_band_gap_eV": 0.02, "onset_of_direct_absorption_at_10_per_μm_eV": 2.47, "direct_absorption_at_589_nm_per_μm": 0, "efficiency_of_an_ideal_solar_cell_0.5_μm_thick_by_direct_absorption_percent": 13.8}, "ground_state": {"method": "r²SCAN+U", "program": "dft", "energy_above_hull_meV_per_atom": 88, "magnetic_order": "antiferromagnetic"}, "notes_on_the_results": {"notes": ["Every transition is moved up by 1.03 eV, which makes the least direct gap 2.40 eV, as in HSE06. That is also its band gap, to within 0.02 eV.", "The transition across r²SCAN+U's least direct gap is weak: its Kane energy 2|p|²/m is 0.03 eV, as a mean over polarisations (0.04 across c and 0.00 along c). That is summed over the 4 transitions within about 0.03 eV of the lowest. The first transition at that point whose mean Kane energy is 1 eV or more lies 2.61 eV higher. But absorption is strong just above that gap, so the transition across the least direct gap doesn't describe the edge.", "Some polarisation reaches 1 per μm at 2.40 eV, and at 2.74 eV all of them do, a spread of 0.34 eV. By axis, it is first reached at 2.40 eV across c and 2.74 eV along c. In between, the strongest absorption falls back to 1.8 per μm, at 2.66 eV.", "Up to 9 eV, the mean ε₂, smoothed by 0.1 eV, has 10 peaks, of which the lowest in energy and the most prominent are 2.0 at 2.5 eV, 3.7 at 3.0 eV, 4.2 at 4.9 eV and 3.8 at 6.0 eV.", "The mean index rises by 0.0291 from 656 to 486 nm, for an Abbe number of 39.2, which doesn't count, since the crystal absorbs at or near those wavelengths.", "Sunlight (AM1.5G) offers 7.8 mA/cm² above the band gap of 2.38 eV, of which a film 500 nm thick on a mirror, with no reflection at its front, absorbs 7.2. With only the radiative loss of a perfect absorber with that gap, a film's efficiency would be 13.8%."]}, "run_times": {"this_property": ["HSE06 single point with band energies (32 atoms, 16 k-points, bands at 3 k-points, spin-polarised): 97 s on 32 vCPUs (Intel Xeon).", "r²SCAN+U single point with independent-particle optics (32 atoms, 75 k-points, 272 bands, k·p interpolation between the k-points, spin-polarised): 3.6 min on 16 vCPUs (Intel Xeon).", "r²SCAN+U single point with independent-particle optics (32 atoms, 75 k-points, 1 k-point for the optics, 64 empty bands, spin-polarised): 67 s on 16 vCPUs (Intel Xeon).", "Together these used 2.1 vCPU-hours."]}}